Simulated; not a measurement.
{"formula": "Ca2Ag3AlGe4", "space_group": "P-4m2", "property": "relaxed structure and formation energy", "method": {"name": "r²SCAN", "program": "dft", "known_error": "On alloys and other crystals with few anions or none in our tests, it missed measured formation enthalpies by 0.05 eV per atom and volumes by 1.5% on average. Its competing phases and elements may have used any of our builds. Put on one zero, their energies agreed within 0.13 meV per atom in nine of ten, but about one magnetic run in fifty ended in another state."}, "notes": ["A learned potential took the relaxation's first steps, and DFT finished it. No distortion of lower symmetry was looked for, except any that an order of spins or orbitals brings, so the crystal may be unstable against one.", "The hull is built from a list of measured and predicted phases of these elements, in the same method. Most of those were relaxed by a learned potential and then loosely by DFT, which in a few left the potential's cell as it was.", "In our tests the cohesive energies of 22 transition metals missed by 0.4 eV per atom on average, and a compound carries its elements' errors in proportion.", "The states at the Fermi level are averaged over about 0.1 eV.", "A label such as Ag1 counts that element's sites, in the structure's order.", "The formation energy is relative to fcc Ca, fcc Ag, fcc Al and diamond Ge.", "Our list of phases has no other structure of this formula, so none was compared."], "structure": {"cell": {"a": 4.185, "c": 11.591}, "sites": [["Ca", "2g", 0, 0.5, 0.2462], ["Ag", "1a", 0, 0, 0], ["Ag", "2g", 0, 0.5, 0.6443], ["Al", "1b", 0.5, 0.5, 0], ["Ge", "1c", 0.5, 0.5, 0.5], ["Ge", "1d", 0, 0, 0.5], ["Ge", "2g", 0, 0.5, 0.862]], "relaxed_in": "r²SCAN", "before_relaxation": {"source": "a guess, made by putting other elements into a known structure and scaling its cell", "space_group": "P-4m2", "cell": {"a": 4.257, "c": 11.452}, "sites": [["Ca", "2g", 0, 0.5, 0.2532], ["Ag", "1a", 0, 0, 0], ["Ag", "2g", 0, 0.5, 0.6366], ["Al", "1b", 0.5, 0.5, 0], ["Ge", "1c", 0.5, 0.5, 0.5], ["Ge", "1d", 0, 0, 0.5], ["Ge", "2g", 0, 0.5, 0.8572]]}}, "values": {"formation_energy_eV_per_atom": -0.301, "energy_above_hull_meV_per_atom": 71, "cohesive_energy_eV_per_atom": 3.49, "band_gap_eV": 0.0, "states_at_fermi_level_per_eV_per_atom": 0.22, "unenhanced_sommerfeld_coefficient_mJ_per_K2_per_mol_of_atoms": 0.52, "density_g_per_cm3": 5.9, "volume_Å3_per_atom": 20.3, "magnetic_order": "none", "dimensions_of_bonding": 3, "is_polar": false, "nearest_neighbours_Å": {"Ag–Ge": 2.52, "Al–Ge": 2.63, "Ca–Ge": 3.21}, "neighbours": {"Ca": "8 Ge (4 at 3.21 and 4 at 3.61 Å), 6 Ag (4 at 3.22 and 2 at 3.54 Å) and 2 Al at 3.54 Å", "Ag1": "4 Ge at 2.63 Å, 4 Al at 2.96 Å and 4 Ca at 3.54 Å", "Ag2": "5 Ge (1 at 2.52 and 4 at 2.68 Å) and 4 Ca at 3.22 Å", "Al": "4 Ge at 2.63 Å, 4 Ag at 2.96 Å and 4 Ca at 3.54 Å", "Ge1 and Ge2": "4 Ag at 2.68 Å, 4 Ge at 2.96 Å and 4 Ca at 3.61 Å [distorted cuboctahedron]", "Ge3": "3 Ag (1 at 2.52 and 2 at 2.63 Å), 2 Al at 2.63 Å and 4 Ca at 3.21 Å"}, "lowest_mixture_of_other_formulas": [{"formula": "CaGe2", "space_group": "R-3m", "share_of_atoms": 0.45, "formation_energy_eV_per_atom": -0.56, "structure_is_from": "the Materials Project"}, {"formula": "Ag", "share_of_atoms": 0.3}, {"formula": "CaAl2Ge2", "space_group": "P-3m1", "share_of_atoms": 0.25, "formation_energy_eV_per_atom": -0.481, "structure_is_from": "the Materials Project"}], "energy_above_that_mixture_meV_per_atom": 71}, "notes_on_the_results": {"notes": ["No lower state came from starting with parallel spins."]}, "run_times": {"relaxation_and_ground_state": ["The learned potential PET-MAD, first guess at the structure, which DFT may not use (10 atoms): 10 s on 4 vCPUs (Intel Xeon).", "r²SCAN single point, 5 runs (10 atoms): from 11 s (144 k-points, light settings) to 20 s (432 k-points) on 4 vCPUs (AMD EPYC), summing to 75 s.", "r²SCAN relaxation, 2 runs (10 atoms): 15 s (196 k-points, 6 steps) and 20 s (432 k-points, 5 steps) on 16 vCPUs (AMD EPYC).", "r²SCAN single point with band energies (10 atoms, 256 k-points, bands at 121 k-points): 15 s on 16 vCPUs (AMD EPYC).", "Together these used 19 vCPU-minutes."]}}